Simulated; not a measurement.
{"formula": "Cs2TlF6", "space_group": "Fm-3m", "property": "orbital make-up of the electronic states", "method": {"name": "r²SCAN, with Löwdin's projections of the states", "program": "our DFT code", "known_error": "In our tests on 61 crystals, our DFT code and VASP agreed within 0.05 eV on a centre and 1 point on a share nine times in ten, but another choice of orbitals often changes a share by 10 to 60% of itself, and typically moves a centre by 0.1 eV, or by 0.3 for an early metal's d and 0.7 for a metal's p."}, "notes": ["Our DFT code projects the states on free atoms' orbitals, made orthogonal by Löwdin's method, and our own script averages over energy, so counts and shares are approximate.", "A shell's centre is the mean energy of the middle 80% of its filled states, over all its element's atoms, and its marks are the means around their 10% and 90% points. Its count includes its share of the bonds, so a formally empty shell has one too.", "What a shell has below the lowest energy that is counted, as in the 2s bands of N, O and F, is left out, so its count can be short.", "Energies are from the Fermi level, and states are counted down to −12 eV, or −17 for Cs 5p and Tl 6s. A shell may have gaps between its marks, so its centre is a mean and needn't be a level. Weight in a distant band can pull a mark far out, and the centre too.", "Densities of states are of both spins, and are converged to about 5%, except beside narrow peaks and in dips. Those at the Fermi level are averaged over about 0.1 eV, so beside a steep edge they take in its tail.", "The empty d shell of Cs isn't projected on, though those of Ca, Sr and Ba are. So the other atoms' figures take in part of that weight, and can read up to about a fifth higher than they would beside one of those three.", "The rest of the states lies in shells that aren't named, such as most elements' outer s, or in no orbital, as between the atoms. Most metals' empty p shells aren't projected on, so their neighbours' counts and shares take in part of that weight.", "These states are calculated without spin–orbit coupling, which would split Cs 5p and Tl 6p.", "The remaining notes are on the crystal's structure and ground state.", "Without a U, r²SCAN can turn an insulating oxide or halide with moments into a metal.", "r²SCAN can give a metal moments that are too large, or that the real one lacks, and can choose the wrong order."], "caution": "The crystal's structure or ground state is in some doubt; see the notes after the results.", "values": {"filled_shells": {"Cs 5p": {"electrons_per_atom": 5.9, "centre_eV": -4.64, "lower_mark_eV": -4.8, "upper_mark_eV": -3.7}, "Tl 6s": {"electrons_per_atom": 0.6, "centre_eV": -4.91, "lower_mark_eV": -5.1, "upper_mark_eV": -4.6}, "Tl 6p": {"electrons_per_atom": 0.5, "centre_eV": -2.95, "lower_mark_eV": -4.8, "upper_mark_eV": -2.0}, "F 2p": {"electrons_per_atom": 5.6, "centre_eV": -1.49, "lower_mark_eV": -3.5, "upper_mark_eV": -0.9}}, "states_at_the_fermi_level_per_eV_per_atom": 0.84, "mean_states_per_eV_per_atom_in_ranges_from_the_fermi_level": {"−1.5 to 0 eV": 1.79, "−0.3 to 0 eV": 0.4, "0 to 0.3 eV": 0.34, "0 to 1.5 eV": 0.068}, "shares_at_the_fermi_level_percent": {"F 2p": 89, "the rest": 11}, "states_at_the_fermi_level_per_eV_per_atom_of_its_element": {"Tl 6s": 0.0, "Tl 6p": 0.002, "F 2p": 1.12}}, "structure": {"cell": {"a": 9.179}, "sites": [["Cs", "8c", 0.25, 0.25, 0.25], ["Tl", "4a", 0, 0, 0], ["F", "24e", 0.23, 0, 0]], "relaxed_in": "r²SCAN", "starting_structure": "a calculated one from the Alexandria database"}, "ground_state": {"method": "r²SCAN", "program": "our DFT code", "energy_above_hull_meV_per_atom": 73, "magnetic_order": "ferromagnetic", "kind_of_order_is_decided_in_this_method": false}, "notes_on_the_results": {"notes": ["Within 1.5 eV of the Fermi level the density of states, per eV and atom and averaged over about 0.1 eV, is highest (4.75) at −1.30 eV. It stays above half of that from −1.53 to −0.98 eV, which reaches beyond those 1.5 eV. Within 1.5 eV of the Fermi level it is lowest (0.000) at the upper end of that range.", "The remaining notes are on the crystal's structure and ground state.", "The magnetic order is undecided, since the lowest states are too close to rank with confidence."]}, "run_times": {"this_property": ["Our DFT code, r²SCAN single point with density of states (9 atoms, 7×7×7 k-mesh, 13×13×13 k-mesh for the density of states, spin-polarised): 27 s on 16 vCPUs (AMD EPYC)."]}}